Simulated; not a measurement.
{"formula": "Ru4Ga3Ge", "space_group": "Pmmm", "property": "relaxed structure and formation energy", "method": {"name": "r²SCAN", "program": "dft", "known_error": "On alloys and other crystals with few anions or none in our tests, it missed measured formation enthalpies by 0.05 eV per atom and volumes by 1.5% on average. Its competing phases and elements may have used one too. Put on one zero, their energies agreed within 0.13 meV per atom in nine of ten, but about one magnetic run in fifty ended in another state."}, "notes": ["A learned potential took the relaxation's first steps, and DFT finished it. No distortion of lower symmetry was looked for, except any that an order of spins or orbitals brings, so the crystal may be unstable against one.", "The hull is built from a list of measured and predicted phases of these elements, in the same method. Most of those were relaxed by a learned potential and then loosely by DFT, which in a few left the potential's cell as it was.", "In our tests the cohesive energies of 22 transition metals missed by 0.4 eV per atom on average, and a compound carries its elements' errors in proportion.", "The states at the Fermi level are averaged over about 0.1 eV.", "A label such as Ru1 counts that element's sites, in the structure's order.", "The formation energy is relative to hcp Ru, α-Ga and diamond Ge.", "Our list of phases has no other structure of this formula, so none was compared."], "structure": {"cell": {"a": 3, "b": 4.242, "c": 8.482}, "sites": [["Ru", "1a", 0, 0, 0], ["Ru", "1c", 0, 0, 0.5], ["Ru", "2r", 0, 0.5, 0.258], ["Ga", "1f", 0.5, 0.5, 0], ["Ga", "2s", 0.5, 0, 0.2459], ["Ge", "1h", 0.5, 0.5, 0.5]], "relaxed_in": "r²SCAN", "before_relaxation": {"source": "a calculated one from the Alexandria database", "space_group": "Pmmm", "cell": {"a": 3.03, "b": 4.289, "c": 8.572}, "sites": [["Ru", "1a", 0, 0, 0], ["Ru", "1c", 0, 0, 0.5], ["Ru", "2r", 0, 0.5, 0.2574], ["Ga", "1f", 0.5, 0.5, 0], ["Ga", "2s", 0.5, 0, 0.2462], ["Ge", "1h", 0.5, 0.5, 0.5]]}}, "values": {"formation_energy_eV_per_atom": -0.316, "energy_above_hull_meV_per_atom": 2, "cohesive_energy_eV_per_atom": 5.01, "band_gap_eV": 0.0, "states_at_fermi_level_per_eV_per_atom": 0.77, "unenhanced_sommerfeld_coefficient_mJ_per_K2_per_mol_of_atoms": 1.83, "density_g_per_cm3": 10.55, "volume_Å3_per_atom": 13.49, "magnetic_order": "none", "dimensions_of_bonding": 3, "is_polar": false, "nearest_neighbours_Å": {"Ru–Ge": 2.54, "Ru–Ga": 2.57}, "neighbours": {"Ru1": "8 Ga (4 at 2.57 and 4 at 2.60 Å) and 6 Ru (2 at 3.00 and 4 at 3.05 Å)", "Ru2": "4 Ge at 2.60 Å, 4 Ga at 2.63 Å and 6 Ru (4 at 2.95 and 2 at 3.00 Å)", "Ru3": "2 Ge at 2.54 Å, 6 Ga (4 at 2.60 and 2 at 2.65 Å) and 6 Ru (2 at 2.95, 2 at 3.00 and 2 at 3.05 Å)", "Ga1": "8 Ru (4 at 2.60 and 4 at 2.65 Å) and 6 Ga (4 at 2.97 and 2 at 3.00 Å)", "Ga2": "8 Ru (2 at 2.57, 4 at 2.60 and 2 at 2.63 Å), 4 Ga (2 at 2.97 and 2 at 3.00 Å) and 2 Ge at 3.02 Å", "Ge": "8 Ru (4 at 2.54 and 4 at 2.60 Å), 2 Ge at 3.00 Å and 4 Ga at 3.02 Å"}, "lowest_mixture_of_other_formulas": [{"formula": "Ru6Ga5Ge", "space_group": "Cmmm", "share_of_atoms": 0.5, "formation_energy_eV_per_atom": -0.322, "structure_is_from": "Alexandria"}, {"formula": "Ru3Ga2Ge", "space_group": "Cmmm", "share_of_atoms": 0.5, "formation_energy_eV_per_atom": -0.314, "structure_is_by_analogy": true}], "energy_above_that_mixture_meV_per_atom": 2}, "notes_on_the_results": {"notes": ["The relaxed crystal is itself among the listed phases, one from Alexandria.", "No lower state came from starting with parallel or opposed spins."]}, "run_times": {"relaxation_and_ground_state": ["The learned potential PET-MAD, first guess at the structure, which DFT may not use (8 atoms): 14 s on 4 vCPUs (AMD EPYC).", "r²SCAN single point, 10 runs (8 atoms): from 9 s (288 k-points, light settings) to 23 s (288 k-points, spin-polarised, light settings) on 4 vCPUs (AMD EPYC), summing to 2.7 min.", "r²SCAN single point, 2 runs (16 atoms, 144 k-points, spin-polarised, light settings): 10 to 11 s each on 16 vCPUs (AMD EPYC).", "r²SCAN relaxation, 2 runs (8 atoms, 4 steps): 11 s (324 k-points) and 17 s (768 k-points) on 16 vCPUs (AMD EPYC).", "r²SCAN single point with band energies (8 atoms, 420 k-points, bands at 342 k-points): 11 s on 16 vCPUs (AMD EPYC).", "Together these used 28 vCPU-minutes."]}}